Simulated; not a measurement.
{"formula": "La2AgInS5", "space_group": "Cmc2_1", "property": "orbital make-up of the electronic states", "method": {"name": "r²SCAN, with Löwdin's projections of the states", "program": "our DFT code", "known_error": "In our tests on 61 crystals, our DFT code and VASP agreed within 0.05 eV on a centre and 1 point on a share nine times in ten, but another choice of orbitals often changes a share by 10 to 60% of itself, and typically moves a centre by 0.1 eV, or by 0.3 for an early metal's d and 0.7 for a metal's p."}, "notes": ["Our DFT code projects the states on free atoms' orbitals, made orthogonal by Löwdin's method, and our own script averages over energy, so counts and shares are approximate.", "A shell's centre is the mean energy of the middle 80% of its filled states, over all its element's atoms, and its marks are the means around their 10% and 90% points. Its count includes its share of the bonds, so a formally empty shell has one too.", "Energies are from the valence-band top, and states are counted down to −12 eV, or −17 for La 5d, In 5s, In 5p and S 3p. A shell may have gaps between its marks, so its centre is a mean and needn't be a level. Weight in a distant band can pull a mark far out, and the centre too.", "The shares of the highest filled and the lowest empty state are means over any states that are degenerate with them. Those within 0.3 eV can differ, since a flatter band nearby can outweigh that state.", "The rest of the states lies in shells that aren't named, such as most elements' outer s, or in no orbital, as between the atoms. Most metals' empty p shells aren't projected on, so their neighbours' counts and shares take in part of that weight.", "The d shell of La is wide enough to take in part of the neighbours' states, so its weight in the filled states can be too high.", "The f shell of La is empty in the free atom, so its count is mixed in from other states, and its weight in the filled states depends much on the projection.", "r²SCAN puts the empty f levels of La too low, so their share of the lowest empty states can be too high.", "These states are calculated without spin–orbit coupling, which would split In 5p.", "The remaining notes are on the crystal's structure and ground state.", "r²SCAN puts Cu's and Ag's filled d levels too high, so such a compound's gap is typically 0.6 to 1.1 eV too narrow, and can close."], "structure": {"cell": {"a": 4.091, "b": 17.466, "c": 11.437}, "sites": [["Ag", "4a", 0, 0.2283, 0], ["La", "4a", 0, 0.1166, 0.2901], ["La", "4a", 0, 0.1264, 0.67], ["In", "4a", 0, 0.4131, 0.4665], ["S", "4a", 0, 0.0313, 0.0553], ["S", "4a", 0, 0.3, 0.3269], ["S", "4a", 0, 0.3071, 0.6462], ["S", "4a", 0, 0.3691, 0.9837], ["S", "4a", 0, 0.4872, 0.2716]], "relaxed_in": "r²SCAN", "starting_structure": "a calculated one from the Alexandria database"}, "values": {"filled_shells": {"Ag 4d": {"electrons_per_atom": 9.9, "centre_eV": -3.17, "lower_mark_eV": -4.1, "upper_mark_eV": -1.1}, "La 5d": {"electrons_per_atom": 1.7, "centre_eV": null, "lower_mark_eV": null, "upper_mark_eV": -1.0}, "La 4f": {"electrons_per_atom": 0.2, "centre_eV": -1.61, "lower_mark_eV": -4.5, "upper_mark_eV": -0.4}, "In 5s": {"electrons_per_atom": 0.9, "centre_eV": -6.58, "lower_mark_eV": -12.7, "upper_mark_eV": -3.4}, "In 5p": {"electrons_per_atom": 1.6, "centre_eV": null, "lower_mark_eV": null, "upper_mark_eV": -1.8}, "S 3p": {"electrons_per_atom": 4.7, "centre_eV": -2.3, "lower_mark_eV": -4.4, "upper_mark_eV": -0.6}}, "shares_within_0.3_eV_of_the_valence_band_top_percent": {"S 3p": 75, "Ag 4d": 14, "La 5d": 4, "La 4f": 3, "In 5p": 1, "the rest": 3}, "shares_within_0.3_eV_of_the_conduction_band_bottom_percent": {"La 5d": 52, "In 5s": 15, "S 3p": 11, "La 4f": 11, "In 5p": 1, "Ag 4d": 1, "the rest": 9}, "shares_of_the_highest_filled_state_percent": {"S 3p": 83, "Ag 4d": 11, "La 5d": 3, "La 4f": 1, "the rest": 2}, "shares_of_the_lowest_empty_state_percent": {"In 5s": 40, "La 5d": 22, "S 3p": 15, "La 4f": 4, "In 5p": 1, "Ag 4d": 1, "the rest": 17}}, "ground_state": {"method": "r²SCAN", "program": "our DFT code", "energy_above_hull_meV_per_atom": 34, "magnetic_order": "none"}, "notes_on_the_results": {"notes": ["Part of La 5d lies far down, among the s bands, which pull its lower mark down to −11.9 eV, and can pull its centre too, which comes out at −3.58 eV, so neither is given as a value.", "Part of In 5p lies far down, among the s bands, which pull its lower mark down to −12.9 eV, and can pull its centre too, which comes out at −6.18 eV, so neither is given as a value."]}, "run_times": {"this_property": ["Our DFT code, r²SCAN single point with density of states (18 atoms, 147 k-points, 980-point k-mesh for the density of states): 91 s on 16 vCPUs (AMD EPYC)."]}}